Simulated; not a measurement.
{"series": "HF* → F* + H* on Mo(321)", "what_changes": "the layer that covers the face", "about": "These values are gathered from the members' own records, and the series may have further members that aren't given here. A pair of members is compared in the methods that have both. The methods disagree on it if two put it in opposite orders, each by more than any stated margin, and it's otherwise too close to tell if one is within that margin. Signs are counted likewise. A percentage is null where the mean size is within the margin. Agreement between methods doesn't show that they're right.", "quantities": [{"quantity": "the top above the free molecule, in eV", "methods_and_checks": ["Plane-wave PAW DFT. rev-vdW-DF2 made the structures and vibrations, from starts that learned potentials proposed, and r²SCAN+rVV10, optB88-vdW and RPBE are single points on those structures. optB88-vdW is close kin to rev-vdW-DF2, so their agreement shows little. RPBE has no dispersion, so it binds large fragments too weakly, to the slab and to each other. A star marks what is adsorbed. Energies are electronic, with no zero-point energy unless they say so. PET-MAD ran with D3 dispersion. A covered cell keeps its whole layer, and no barrier to getting through that is counted. Against 15 barriers of small molecules on Ru, Rh, Ir and NiAl, derived from measurements (three are those of functionals that match molecular beams, one of them RPBE), the mean absolute error was 0.41 eV (46% of the mean size) in rev-vdW-DF2, 0.50 (55%) in r²SCAN+rVV10, 0.35 (39%) in optB88-vdW and 0.16 (18%) in RPBE. On average rev-vdW-DF2 put the 7 from the gas 0.56 eV (77%) too low, the 5 splittings on the surface 0.29 eV (31%) too low and the 3 recombinations 0.28 eV (22%) too high. In rev-vdW-DF2, 29 differences between them of over 0.2 eV (0.87 on average) were 58% off, and 86% had the right sign. So rev-vdW-DF2 missed our pass mark (0.2 eV and 25%, with differences under 50% off and 85% right in sign). RPBE met it. Trends between faces are barely tested. No measured case had a halogen, a precursor or a large ligand, or was on Mo or a silicide. That check is of clean faces. Among spectators only two values were checked, water's binding among O on Ru and CO's barrier to burning among O on Rh (with 0.44 of a layer, against the measured 0.5), and the mean absolute error was 0.18 eV (20% of the mean size) in rev-vdW-DF2, 0.33 (37%) in r²SCAN+rVV10, 0.18 (21%) in optB88-vdW and 0.27 (30%) in RPBE. These are too few for a pass."], "members": [{"member": "none", "rev-vdW-DF2": -0.45, "r²SCAN+rVV10": -0.54, "optB88-vdW": -0.44, "RPBE": -0.1}, {"member": "F*, 12 in the cell, or 10.8 a nm²", "note": "Its own record lists doubts.", "rev-vdW-DF2": 0.41, "r²SCAN+rVV10": 0.31, "optB88-vdW": 0.43, "RPBE": 0.88}], "agreement": {"margin": 0.05, "all methods but RPBE": {"on_each_member's_sign": {"agree": 2, "disagree": 0}, "on_each_pair's_order": {"agree": 1, "disagree": 0}}, "all methods": {"on_each_member's_sign": {"agree": 2, "disagree": 0}, "on_each_pair's_order": {"agree": 1, "disagree": 0}}, "r²SCAN+rVV10 against rev-vdW-DF2": {"on_each_member's_sign": {"agree": 2, "disagree": 0}, "on_each_pair's_order": {"agree": 1, "disagree": 0}, "mean_difference": -0.095, "mean_absolute_difference_as_percent_of_the_mean_size": 22.1, "mean_absolute_difference_in_changes_between_members_as_percent_of_their_mean_size": 1.2}, "optB88-vdW against rev-vdW-DF2": {"on_each_member's_sign": {"agree": 2, "disagree": 0}, "on_each_pair's_order": {"agree": 1, "disagree": 0}, "mean_difference": 0.015, "mean_absolute_difference_as_percent_of_the_mean_size": 3.5, "mean_absolute_difference_in_changes_between_members_as_percent_of_their_mean_size": 1.2}, "RPBE against rev-vdW-DF2": {"on_each_member's_sign": {"agree": 2, "disagree": 0}, "on_each_pair's_order": {"agree": 1, "disagree": 0}, "mean_difference": 0.41, "mean_absolute_difference_as_percent_of_the_mean_size": 95.3, "mean_absolute_difference_in_changes_between_members_as_percent_of_their_mean_size": 14.0}}}]}